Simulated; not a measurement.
{"formula": "Mg2CdS3", "space_group": "Fdd2", "property": "point defect", "of": {"defect": "S vacancy", "site": ["S", "16b", 0.0077, 0.0814, 0.8751]}, "method": {"name": "DD-RSH-CAM supercell at one k-point, with the atoms held where r²SCAN left them after a search in PBEsol, and corrected for its size", "program": "VASP 6.6.1, with our DFT code for the band gap and the permittivities, and pydefect 0.10.1 for the correction", "known_error": "Seven anion vacancies' levels were 0.2 eV from measured ones on average."}, "notes": ["Charges from +2 to 0 were calculated, in a supercell of 72 atoms whose images lie 11.5 Å apart. There, at one mean-value k-point, away from Γ, VASP relaxed nine defect structures with PBEsol, and then, with r²SCAN, the best at each charge that the defect held. A relaxation stops, often at its first step in the second functional, once it is predicted to gain under 4 meV more in the first or 8 meV in the second, and that gain is counted. One that runs out of steps may have up to 50 meV left. The size correction (after Kumagai and Oba) uses a static permittivity of 7.0 to 7.1 by axis. Of three sites it is on the one that is lowest at a charge of +2, by 0.24 and 0.26 eV in PBEsol. Its other charges were started only there, and on another site its levels may differ.", "The remaining notes are on the crystal's structure and ground state.", "The gap in r²SCAN is typically 20 to 30% too narrow, by our tests."], "caution": "Some of these results are doubtful; see the notes after them.", "structure": {"cell": {"a": 8.102, "b": 24.308, "c": 11.464}, "sites": [["Mg", "8a", 0, 0, 0], ["Mg", "8a", 0, 0, 0.4994], ["Mg", "16b", 0.0008, 0.166, 0.4989], ["Cd", "16b", 0.0007, 0.3319, 0.4992], ["S", "16b", 0.0003, 0.2464, 0.3703], ["S", "16b", 0.0077, 0.0814, 0.8751], ["S", "16b", 0.0073, 0.4171, 0.8775]], "relaxed_in": "r²SCAN", "starting_structure": "a calculated one from the Alexandria database"}, "values": {"host_band_gap_eV": 4.47, "stable_charges": [2, 0], "further_charges_may_be_stable": true, "transition_levels": [{"charges": "+2/0", "above_valence_band_eV": 2.49, "below_conduction_band_eV": 1.97}]}, "ground_state": {"method": "r²SCAN", "program": "our DFT code", "energy_above_hull_meV_per_atom": 21, "magnetic_order": "none"}, "notes_on_the_results": {"notes": ["VASP then ran DD-RSH-CAM on three of the defect's structures and on the perfect cell, with the atoms held. Those are the states that were stable in r²SCAN or might become so, and the hybrid hasn't tested any other charge. The valence-band top is the perfect cell's highest level, moved by r²SCAN's step from its k-point to the true top, and the gap of 4.5 eV is DD-RSH-CAM's by our DFT code. DD-RSH-CAM's share of exact exchange falls from 100% at short range to 24% at long range, which is the inverse of the crystal's electronic permittivity, and is half way between at 0.4 Å.", "As the Fermi level rises through the gap, the defect's charge goes from +2 to 0. (+2/0) lies 2.49 eV above the valence-band top and 1.97 eV below the conduction-band bottom. It takes more than one electron at once (negative U), and there the charge +1 lies 0.28 eV higher. No negative state was found to be stable in the gap.", "Counting from the valence-band top, the study from r²SCAN's energies, in HSE06's gap of 3.6 eV, has (+2/0) at 1.75 eV. That puts (+2/0) 1.82 eV below HSE06's conduction-band bottom.", "At a charge of +2, its 2 nearest Mg (at first 2.44 Å away) move about 0.6 Å outwards, and its 2 nearest Cd (at first 2.54 Å away) move about 0.65 Å outwards. At a charge of 0, its 2 nearest Mg (at first 2.44 Å away) move by under 0.05 Å on average, and its 2 nearest Cd (at first 2.54 Å away) move about 0.6 Å inwards.", "No run was made at a negative charge, since the search stops where PBEsol shows no level of the defect's own for more electrons, so such a state isn't ruled out."]}, "run_times": {"this_property": ["Our DFT code, r²SCAN DFPT permittivity and Born charges with their ground state (24 atoms, 25 k-points, further k-points of its own for the field's response): 74 s on 16 vCPUs (AMD EPYC).", "Our DFT code, RPA@r²SCAN dielectric matrix at one q-point with its ground state (24 atoms, 2 k-points, 2,355 empty bands, 100 eV screening cutoff): 2.1 min on 16 vCPUs (AMD EPYC).", "Our DFT code, DD-RSH-CAM single point (24 atoms, 15 k-points): 2.0 min on 16 vCPUs (AMD EPYC).", "Our DFT code, r²SCAN single point (24 atoms, 25 k-points): 18 s on 4 vCPUs (Intel Xeon 6975P-C).", "Our DFT code, HSE06 single point (24 atoms, 15 k-points): 1.9 min on 16 vCPUs (Intel Xeon).", "Our DFT code, r²SCAN single point with band energies (24 atoms, 32 k-points, bands at 4 k-points): 29 s on 4 vCPUs (Intel Xeon 6975P-C).", "Our DFT code, r²SCAN DFPT Γ-point phonons, permittivity and Born charges with their ground state (24 atoms, 25 k-points, further k-points of its own for the field's response): 98 s on 16 vCPUs (AMD EPYC).", "pydefect, finite-size charge corrections, 10 runs: 1 to 4 s each on 4 vCPUs, summing to 25 s.", "Its runs, timed or not, include those on the perfect crystal, and the semilocal search for the defect's structures."]}}